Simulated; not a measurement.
{"formula": "Ir5Al6", "space_group": "Immm", "property": "Bader charges", "method": {"name": "r²SCAN, with Bader's analysis of the density", "program": "our DFT code", "known_error": "In our tests on over 100 crystals, our DFT code's and VASP's mean charges of an element differed by 0.01 e in the median, and by about 0.3 e at most, in perchlorates, where our DFT code's match a calculation with all the electrons."}, "notes": ["Sites are numbered by element in the order of the structure's list, and are given only where an element's atoms differ by 0.05 e or more.", "A Bader charge is not an oxidation state: in a salt it's usually smaller, and in an alloy it also counts how the atoms share the space.", "Our own script averages the atoms' charges, and gives any maximum of the density on a bond between two like atoms of a non-metal or metalloid to those atoms.", "Electrons between the atoms, as in an electride, count as an atom's unless the density has a maximum there.", "The values leave out spin–orbit coupling."], "structure": {"cell": {"a": 4.232, "b": 5.846, "c": 12.687}, "sites": [["Ir", "2a", 0, 0, 0], ["Ir", "4i", 0, 0, 0.3295], ["Ir", "4j", 0.5, 0, 0.162], ["Al", "4h", 0, 0.2313, 0.5], ["Al", "8l", 0, 0.2595, 0.1624]], "relaxed_in": "r²SCAN", "starting_structure": "a calculated one from the Alexandria database"}, "values": {"mean_charges_e": {"Ir": -2.64, "Al": 2.2}, "charges_of_unlike_sites_e": {"Ir1": -2.73, "Ir2": -3.13, "Ir3": -2.12}, "mean_basin_volumes_Å3": {"Ir": 25.5, "Al": 4.9}}, "ground_state": {"method": "r²SCAN", "program": "our DFT code", "energy_above_hull_meV_per_atom": 8, "magnetic_order": "none"}, "run_times": {"this_property": ["Our DFT code, r²SCAN single point with Bader charges (11 atoms, 560 k-points): 31 s on 4 vCPUs (AMD EPYC)."]}}